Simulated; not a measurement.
{"series": "added Cl, on bare Rh(111)", "what_changes": "the coverage", "about": "These values are gathered from the members' own records, and the series may have further members that aren't given here. A pair of members is compared in the methods that have both. The methods disagree on it if two put it in opposite orders, each by more than any stated margin, and it's otherwise too close to tell if one is within that margin. Signs are counted likewise. A percentage is null where the mean size is within the margin. Agreement between methods doesn't show that they're right.", "quantities": [{"quantity": "the mean energy of 1/2 Cl₂(g) → Cl(surface), in eV", "methods_and_checks": ["r²SCAN+rVV10, on the lowest structures that a search on learned potentials and DFT's relaxations found. A mean or a change counts from the starting surface. RPBE and rev-vdW-DF2 are single points on the r²SCAN+rVV10 structures and lattice, and of those only rev-vdW-DF2 has dispersion. The cell keeps the untreated lattice, so a modified layer can be strained. Energies have no zero-point, thermal or spin–orbit terms, and none is a barrier. Against measurements, r²SCAN+rVV10 overbound atoms on metals by a mean 12% of their bonds (28% for halogens), where RPBE erred by 5%, and its shifts of levels were off by 38%. Both missed our marks."], "members": [{"member": "1.3 per nm², or 1/12 for each (1×1) cell of the unreconstructed face", "note": "The added atoms lie on the surface, and break none of its back bonds. Its own record lists a doubt.", "r²SCAN+rVV10": -2.44, "RPBE": -1.64, "rev-vdW-DF2": -2.18}, {"member": "4.0 per nm², or 1/4 for each (1×1) cell of the unreconstructed face", "note": "The added atoms lie on the surface, and break none of its back bonds. Its own record lists a doubt.", "r²SCAN+rVV10": -2.44, "RPBE": -1.62, "rev-vdW-DF2": -2.14}, {"member": "5.4 per nm², or 1/3 for each (1×1) cell of the unreconstructed face", "note": "The added atoms lie on the surface, and break none of its back bonds. Its own record lists a doubt.", "r²SCAN+rVV10": -2.39, "RPBE": -1.55, "rev-vdW-DF2": -2.1}, {"member": "8.0 per nm², or 1/2 for each (1×1) cell of the unreconstructed face", "note": "The added atoms lie on the surface, and break none of its back bonds. Its own record lists a doubt.", "r²SCAN+rVV10": -2.03, "RPBE": -1.21, "rev-vdW-DF2": -1.78}, {"member": "12.1 per nm², or 3/4 for each (1×1) cell of the unreconstructed face", "note": "Back bonds broken in the cell: 9. Added atoms that lie beneath a neighbour: 3. Atoms other than H, N, O, S and halogens that lie over 1.2 Å from the starting places that they best match: 1 Rh (up to 5.2 Å; 1 lifted by over 1.5 Å, and at most 3.6). Its own record lists a doubt.", "r²SCAN+rVV10": -1.6, "RPBE": -0.94, "rev-vdW-DF2": -1.39}, {"member": "16.1 per nm², or 1 for each (1×1) cell of the unreconstructed face", "note": "Back bonds broken in the cell: 17. Added atoms that lie beneath a neighbour: 5. Atoms other than H, N, O, S and halogens that lie over 1.2 Å from the starting places that they best match: 2 Rh (up to 5.0 Å; 2 lifted by over 1.5 Å, and at most 3.7). Its own record lists a doubt.", "r²SCAN+rVV10": -1.4, "RPBE": -0.75, "rev-vdW-DF2": -1.2}], "agreement": {"margin": 0.03, "all methods": {"on_each_member's_sign": {"agree": 6, "disagree": 0}, "on_each_pair's_order": {"agree": 14, "disagree": 0, "too_close_to_tell": 1}}, "RPBE against r²SCAN+rVV10": {"on_each_member's_sign": {"agree": 6, "disagree": 0}, "on_each_pair's_order": {"agree": 14, "disagree": 0, "too_close_to_tell": 1}, "mean_difference": 0.765, "mean_absolute_difference_as_percent_of_the_mean_size": 37.3, "mean_absolute_difference_in_changes_between_members_as_percent_of_their_mean_size": 17.9}, "rev-vdW-DF2 against r²SCAN+rVV10": {"on_each_member's_sign": {"agree": 6, "disagree": 0}, "on_each_pair's_order": {"agree": 14, "disagree": 0, "too_close_to_tell": 1}, "mean_difference": 0.252, "mean_absolute_difference_as_percent_of_the_mean_size": 12.3, "mean_absolute_difference_in_changes_between_members_as_percent_of_their_mean_size": 9.3}}}, {"quantity": "the change of the work function, in eV", "methods_and_checks": [{"for": ["1.3 per nm², or 1/12 for each (1×1) cell of the unreconstructed face", "4.0 per nm², or 1/4 for each (1×1) cell of the unreconstructed face", "5.4 per nm², or 1/3 for each (1×1) cell of the unreconstructed face", "8.0 per nm², or 1/2 for each (1×1) cell of the unreconstructed face"], "about": "r²SCAN+rVV10, on the lowest structures that a search on learned potentials and DFT's relaxations found. A mean or a change counts from the starting surface. RPBE and rev-vdW-DF2 are single points on the r²SCAN+rVV10 structures and lattice, and of those only rev-vdW-DF2 has dispersion. The cell keeps the untreated lattice, so a modified layer can be strained. Energies have no zero-point, thermal or spin–orbit terms, and none is a barrier. Against measurements, r²SCAN+rVV10 overbound atoms on metals by a mean 12% of their bonds (28% for halogens), where RPBE erred by 5%, and its shifts of levels were off by 38%. Both missed our marks."}, {"for": ["12.1 per nm², or 3/4 for each (1×1) cell of the unreconstructed face", "16.1 per nm², or 1 for each (1×1) cell of the unreconstructed face"], "about": "r²SCAN+rVV10, on the lowest structures that a search on learned potentials and DFT's relaxations found. A mean or a change counts from the starting surface. RPBE and rev-vdW-DF2 are single points on the r²SCAN+rVV10 structures and lattice, and of those only rev-vdW-DF2 has dispersion. The cell keeps the untreated lattice, so a modified layer can be strained. Energies have no zero-point, thermal or spin–orbit terms, and none is a barrier. Against measurements, r²SCAN+rVV10 overbound atoms on metals by a mean 12% of their bonds (28% for halogens), where RPBE erred by 5%, and its shifts of levels were off by 38%. Both missed our marks. A rebuilt layer's shift of levels depends on the structure that its search ended in, which all the methods share. In 76 such layers a second search moved it by a mean 22% (0.24 eV) in r²SCAN+rVV10, and by up to 2 eV, with a change of sign. It moved 78 plain overlayers' shifts by a mean 4%, and seven of those by 0.05 to 0.5 eV."}], "members": [{"member": "1.3 per nm², or 1/12 for each (1×1) cell of the unreconstructed face", "note": "Its own record lists a doubt.", "r²SCAN+rVV10": -0.03, "RPBE": -0.05, "rev-vdW-DF2": -0.09}, {"member": "4.0 per nm², or 1/4 for each (1×1) cell of the unreconstructed face", "note": "Its own record lists a doubt.", "r²SCAN+rVV10": -0.09, "RPBE": -0.11, "rev-vdW-DF2": -0.23}, {"member": "5.4 per nm², or 1/3 for each (1×1) cell of the unreconstructed face", "note": "Its own record lists a doubt.", "r²SCAN+rVV10": -0.05, "RPBE": -0.06, "rev-vdW-DF2": -0.22}, {"member": "8.0 per nm², or 1/2 for each (1×1) cell of the unreconstructed face", "note": "Its own record lists a doubt.", "r²SCAN+rVV10": 0.69, "RPBE": 0.61, "rev-vdW-DF2": 0.45}, {"member": "12.1 per nm², or 3/4 for each (1×1) cell of the unreconstructed face", "note": "Its own record lists a doubt.", "r²SCAN+rVV10": 1.87, "RPBE": 1.75, "rev-vdW-DF2": 1.51}, {"member": "16.1 per nm², or 1 for each (1×1) cell of the unreconstructed face", "note": "Its own record lists a doubt.", "r²SCAN+rVV10": 1.98, "RPBE": 1.84, "rev-vdW-DF2": 1.61}], "agreement": {"margin": 0.03, "all methods": {"on_each_member's_sign": {"agree": 5, "disagree": 0, "too_close_to_tell": 1}, "on_each_pair's_order": {"agree": 13, "disagree": 0, "too_close_to_tell": 2}}, "RPBE against r²SCAN+rVV10": {"on_each_member's_sign": {"agree": 5, "disagree": 0, "too_close_to_tell": 1}, "on_each_pair's_order": {"agree": 14, "disagree": 0, "too_close_to_tell": 1}, "mean_difference": -0.065, "mean_absolute_difference_as_percent_of_the_mean_size": 8.3, "mean_absolute_difference_in_changes_between_members_as_percent_of_their_mean_size": 6.0}, "rev-vdW-DF2 against r²SCAN+rVV10": {"on_each_member's_sign": {"agree": 5, "disagree": 0, "too_close_to_tell": 1}, "on_each_pair's_order": {"agree": 13, "disagree": 0, "too_close_to_tell": 2}, "mean_difference": -0.223, "mean_absolute_difference_as_percent_of_the_mean_size": 28.5, "mean_absolute_difference_in_changes_between_members_as_percent_of_their_mean_size": 13.5}}}, {"quantity": "the energy to take off Rh(g), in eV", "methods_and_checks": ["r²SCAN+rVV10. Each value is one local removal from the lowest structure that a search found, with ligands from within 5 Å. What stays behind was only relaxed, so a value is an upper bound, and can jump by several eV between members with the atom that was within reach and how well its hole heals. All the methods share those structures, so their agreement doesn't make such a jump a trend in etching. None has been checked against a measurement. RPBE and rev-vdW-DF2 are single points on the r²SCAN+rVV10 structures and lattice, and of those only rev-vdW-DF2 has dispersion. The cell keeps the untreated lattice, so a modified layer can be strained. Energies have no zero-point, thermal or spin–orbit terms, and none is a barrier."], "members": [{"member": "1.3 per nm², or 1/12 for each (1×1) cell of the unreconstructed face", "note": "Bonds cut: 9 Rh–Rh and 1 Rh–Cl. Its own record lists a doubt.", "r²SCAN+rVV10": 7.04, "RPBE": 5.88, "rev-vdW-DF2": 7.26}, {"member": "4.0 per nm², or 1/4 for each (1×1) cell of the unreconstructed face", "note": "Bonds cut: 9 Rh–Rh and 1 Rh–Cl. Its own record lists a doubt.", "r²SCAN+rVV10": 6.96, "RPBE": 5.75, "rev-vdW-DF2": 7.15}, {"member": "5.4 per nm², or 1/3 for each (1×1) cell of the unreconstructed face", "note": "Bonds cut: 9 Rh–Rh and 1 Rh–Cl. Its own record lists a doubt.", "r²SCAN+rVV10": 6.71, "RPBE": 5.5, "rev-vdW-DF2": 6.92}], "agreement": {"margin": 0.03, "all methods": {"on_each_member's_sign": {"agree": 3, "disagree": 0}, "on_each_pair's_order": {"agree": 3, "disagree": 0}}, "RPBE against r²SCAN+rVV10": {"on_each_member's_sign": {"agree": 3, "disagree": 0}, "on_each_pair's_order": {"agree": 3, "disagree": 0}, "mean_difference": -1.19, "mean_absolute_difference_as_percent_of_the_mean_size": 17.3, "mean_absolute_difference_in_changes_between_members_as_percent_of_their_mean_size": 15.2}, "rev-vdW-DF2 against r²SCAN+rVV10": {"on_each_member's_sign": {"agree": 3, "disagree": 0}, "on_each_pair's_order": {"agree": 3, "disagree": 0}, "mean_difference": 0.207, "mean_absolute_difference_as_percent_of_the_mean_size": 3.0, "mean_absolute_difference_in_changes_between_members_as_percent_of_their_mean_size": 9.1}}}, {"quantity": "the energy to take off RhCl₃(g), in eV", "methods_and_checks": ["r²SCAN+rVV10. Each value is one local removal from the lowest structure that a search found, with ligands from within 5 Å. What stays behind was only relaxed, so a value is an upper bound, and can jump by several eV between members with the atom that was within reach and how well its hole heals. All the methods share those structures, so their agreement doesn't make such a jump a trend in etching. None has been checked against a measurement. RPBE and rev-vdW-DF2 are single points on the r²SCAN+rVV10 structures and lattice, and of those only rev-vdW-DF2 has dispersion. The cell keeps the untreated lattice, so a modified layer can be strained. Energies have no zero-point, thermal or spin–orbit terms, and none is a barrier."], "members": [{"member": "4.0 per nm², or 1/4 for each (1×1) cell of the unreconstructed face", "note": "Bonds cut: 9 Rh–Rh and 8 Rh–Cl. It had 1 of its 3 ligands, and took 2 from other atoms. Its own record lists a doubt.", "r²SCAN+rVV10": 8.44, "RPBE": 5.49, "rev-vdW-DF2": 7.81}, {"member": "5.4 per nm², or 1/3 for each (1×1) cell of the unreconstructed face", "note": "Bonds cut: 9 Rh–Rh and 8 Rh–Cl. It had 1 of its 3 ligands, and took 2 from other atoms. With the rest in its lowest known form it would be 8.11 eV in r²SCAN+rVV10, by a run with a doubt. Its own record lists a doubt.", "r²SCAN+rVV10": 8.24, "RPBE": 5.15, "rev-vdW-DF2": 7.58}, {"member": "8.0 per nm², or 1/2 for each (1×1) cell of the unreconstructed face", "note": "Bonds cut: 9 Rh–Rh and 6 Rh–Cl. It had 3 of its 3 ligands already. Its own record lists a doubt.", "r²SCAN+rVV10": 5.81, "RPBE": 2.82, "rev-vdW-DF2": 5.43}, {"member": "12.1 per nm², or 3/4 for each (1×1) cell of the unreconstructed face", "note": "Bonds cut: 3 Rh–Cl. It had 3 of its 3 ligands already. Its own record lists a doubt.", "r²SCAN+rVV10": 2.84, "RPBE": 1.21, "rev-vdW-DF2": 2.68}, {"member": "16.1 per nm², or 1 for each (1×1) cell of the unreconstructed face", "note": "Bonds cut: 4 Rh–Cl. It had 3 of its 3 ligands already. Its own record lists a doubt.", "r²SCAN+rVV10": 3.12, "RPBE": 1.34, "rev-vdW-DF2": 2.97}], "agreement": {"margin": 0.03, "all methods": {"on_each_member's_sign": {"agree": 5, "disagree": 0}, "on_each_pair's_order": {"agree": 10, "disagree": 0}}, "RPBE against r²SCAN+rVV10": {"on_each_member's_sign": {"agree": 5, "disagree": 0}, "on_each_pair's_order": {"agree": 10, "disagree": 0}, "mean_difference": -2.49, "mean_absolute_difference_as_percent_of_the_mean_size": 43.7, "mean_absolute_difference_in_changes_between_members_as_percent_of_their_mean_size": 25.3}, "rev-vdW-DF2 against r²SCAN+rVV10": {"on_each_member's_sign": {"agree": 5, "disagree": 0}, "on_each_pair's_order": {"agree": 10, "disagree": 0}, "mean_difference": -0.396, "mean_absolute_difference_as_percent_of_the_mean_size": 7.0, "mean_absolute_difference_in_changes_between_members_as_percent_of_their_mean_size": 9.1}}}, {"quantity": "the energy to take off RhCl₂(g), in eV", "methods_and_checks": ["r²SCAN+rVV10. Each value is one local removal from the lowest structure that a search found, with ligands from within 5 Å. What stays behind was only relaxed, so a value is an upper bound, and can jump by several eV between members with the atom that was within reach and how well its hole heals. All the methods share those structures, so their agreement doesn't make such a jump a trend in etching. None has been checked against a measurement. RPBE and rev-vdW-DF2 are single points on the r²SCAN+rVV10 structures and lattice, and of those only rev-vdW-DF2 has dispersion. The cell keeps the untreated lattice, so a modified layer can be strained. Energies have no zero-point, thermal or spin–orbit terms, and none is a barrier."], "members": [{"member": "12.1 per nm², or 3/4 for each (1×1) cell of the unreconstructed face", "note": "Bonds cut: 3 Rh–Cl. It had 2 of its 2 ligands already. Its own record lists a doubt.", "r²SCAN+rVV10": 2.72, "RPBE": 1.67, "rev-vdW-DF2": 2.72}, {"member": "16.1 per nm², or 1 for each (1×1) cell of the unreconstructed face", "note": "Bonds cut: 4 Rh–Cl. It had 2 of its 2 ligands already. Its own record lists a doubt.", "r²SCAN+rVV10": 3.18, "RPBE": 1.58, "rev-vdW-DF2": 3.11}], "agreement": {"margin": 0.03, "all methods": {"on_each_member's_sign": {"agree": 2, "disagree": 0}, "on_each_pair's_order": {"agree": 0, "disagree": 1}}, "RPBE against r²SCAN+rVV10": {"on_each_member's_sign": {"agree": 2, "disagree": 0}, "on_each_pair's_order": {"agree": 0, "disagree": 1}, "mean_difference": -1.33, "mean_absolute_difference_as_percent_of_the_mean_size": 44.9, "mean_absolute_difference_in_changes_between_members_as_percent_of_their_mean_size": 119.6}, "rev-vdW-DF2 against r²SCAN+rVV10": {"on_each_member's_sign": {"agree": 2, "disagree": 0}, "on_each_pair's_order": {"agree": 1, "disagree": 0}, "mean_difference": -0.035, "mean_absolute_difference_as_percent_of_the_mean_size": 1.2, "mean_absolute_difference_in_changes_between_members_as_percent_of_their_mean_size": 15.2}}}]}